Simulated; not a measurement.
{"formula": "Ta4Nb3", "space_group": "R-3m", "property": "plasma frequency and Fermi velocity", "method": {"name": "r²SCAN", "program": "The DFT code and BoltzTraP2 26.3.1", "known_error": "In our tests on 28 metals, its plasma frequencies missed the measured ones by 13% in the median and were mostly too high, most of all in the magnets Fe and FeSn, at 1.7 and 2.6 times the measured."}, "notes": ["BoltzTraP2 interpolated the bands from 10432 irreducible k-points. The sums over the Fermi surface are at 300 K, without spin–orbit coupling. The plasma frequency is Drude's, unscreened. All electrons are taken to have one mean free path λ, which isn't calculated. Correlations that make electrons heavier are left out."], "structure": {"cell": {"a": 4.67, "c": 20.072}, "sites": [["Ta", "6c", 0, 0, 0.2872], ["Ta", "6c", 0, 0, 0.4288], ["Nb", "3a", 0, 0, 0], ["Nb", "6c", 0, 0, 0.1432]], "relaxed_in": "r²SCAN", "starting_structure": "a calculated one from the Alexandria database"}, "values": {"plasma_frequency_eV": 7.71, "rms_fermi_velocity_1e5_m_per_s": 5.66, "resistivity_times_mean_free_path_1e-16_ohm_m2": 5.02, "lowest_plasma_frequency_eV": 7.66, "highest_plasma_frequency_eV": 7.81, "resistivity_times_mean_free_path_along_best_axis_1e-16_ohm_m2": 5.0, "resistivity_times_mean_free_path_along_worst_axis_1e-16_ohm_m2": 5.07}, "ground_state": {"method": "r²SCAN", "program": "dft", "energy_above_hull_meV_per_atom": 11, "magnetic_order": "none"}, "notes_on_the_results": {"notes": ["The plasma frequency is 7.66 eV in the ab plane and 7.81 along c, with a root mean square of 7.71. On their own k-mesh, these sums have 1.28 states per eV and atom at the Fermi level.", "The resistivity times λ is 5.00 × 10⁻¹⁶ Ω m² in the ab plane and 5.07 along c, with a harmonic mean of 5.02."]}, "run_times": {"this_property": ["r²SCAN single point with band energies, 2 runs (7 atoms, 392 k-points): 14 s (bands at 72 k-points) and 18 s (bands at 168 k-points) on 4 vCPUs (AMD EPYC).", "r²SCAN single point with band energies, 15 runs (7 atoms, 392 k-points): from 9 s (bands at 512 k-points) to 30 s (bands at 1,799 k-points) on 16 vCPUs (AMD EPYC), summing to 4.5 min.", "BoltzTraP2, band interpolation and Boltzmann transport, 4 runs (7 atoms, 9 bands): from 8 s (168 irreducible k-points) to 15 s (1,175 irreducible k-points) on 4 vCPUs (AMD EPYC), summing to 44 s.", "BoltzTraP2, band interpolation and Boltzmann transport, 2 runs (7 atoms, 9 bands): 95 s (3,598 irreducible k-points) and 10 min (10,432 irreducible k-points) on 32 vCPUs (AMD EPYC).", "Together these used 7.7 vCPU-hours."]}}